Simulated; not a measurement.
{"formula": "MnNiGe", "space_group": "Pnma", "property": "plasma frequency and Fermi velocity", "method": {"name": "r²SCAN", "program": "The DFT code and BoltzTraP2 26.3.1", "known_error": "In our tests on 28 metals, its plasma frequencies missed the measured ones by 13% in the median and were mostly too high, most of all in the magnets Fe and FeSn, at 1.7 and 2.6 times the measured."}, "notes": ["BoltzTraP2 interpolated the bands from 570 irreducible k-points. The sums over the Fermi surface are at 300 K, without spin–orbit coupling. The plasma frequency is Drude's, unscreened. All electrons are taken to have one mean free path λ, which isn't calculated. Correlations that make electrons heavier are left out.", "These are the figures of the magnetic order that is given, and can change much with that order.", "The remaining notes are on the crystal's structure and ground state.", "A real form can lie above another if it is made at high pressure or temperature. DFT can also misrank two forms, as r²SCAN puts rutile above anatase, and hcp Co above bcc.", "r²SCAN can give a metal moments that are too large, or that the real one lacks, and can choose the wrong order.", "r²SCAN's large moments on Mn made several metals' volumes over 5% too large in our tests."], "caution": "The crystal's structure or ground state is in some doubt; see the notes after the results.", "values": {"plasma_frequency_eV": 3.24, "rms_fermi_velocity_1e5_m_per_s": 3.4, "resistivity_times_mean_free_path_1e-16_ohm_m2": 19.4, "lowest_plasma_frequency_eV": 3.17, "highest_plasma_frequency_eV": 3.33, "resistivity_times_mean_free_path_along_best_axis_1e-16_ohm_m2": 17.2, "resistivity_times_mean_free_path_along_worst_axis_1e-16_ohm_m2": 21.3, "spin_polarisation_of_current_percent": 58}, "structure": {"cell": {"a": 6.094, "b": 3.678, "c": 7.05}, "sites": [["Mn", "4c", 0.0305, 0.25, 0.1786], ["Ni", "4c", 0.1429, 0.25, 0.56], ["Ge", "4c", 0.2595, 0.25, 0.874]], "relaxed_in": "r²SCAN", "starting_structure": "a calculated one from the Materials Project"}, "ground_state": {"method": "r²SCAN", "program": "dft", "energy_above_hull_meV_per_atom": 14, "magnetic_order": "ferromagnetic"}, "notes_on_the_results": {"notes": ["The plasma frequency is 3.33 eV along b, 3.21 along a and 3.17 along c, with a root mean square of 3.24.", "The resistivity times λ is 17.2 × 10⁻¹⁶ Ω m² along b, 20.3 along a and 21.3 along c, with a harmonic mean of 19.4.", "The mean plasma frequency is 2.88 eV for the majority spin and 1.49 eV for the minority spin, which add in squares. In these sums the two spins have 0.23 and 0.23 states per eV and atom, with root-mean-square velocities of 4.27 and 2.21 × 10⁵ m/s. With one relaxation time, the current's spin polarisation is 58%, in favour of the majority spin.", "The remaining notes are on the crystal's structure and ground state.", "The crystal lies 14 meV per atom above another structure of this formula, one from our own calculations in space group P-62m."]}, "run_times": {"this_property": ["r²SCAN single point with band energies, 6 runs (12 atoms, 576 k-points, spin-polarised): from 32 s (bands at 96 k-points) to 41 s (bands at 320 k-points) on 16 vCPUs (AMD EPYC), summing to 3.5 min.", "BoltzTraP2, band interpolation and Boltzmann transport, 3 runs (12 atoms): from 9 s (13 bands, 224 irreducible k-points) to 11 s (14 bands, 570 irreducible k-points) on 4 vCPUs (AMD EPYC), summing to 30 s.", "Together these used 59 vCPU-minutes."]}}